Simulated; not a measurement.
{"formula": "LaYNiIr", "space_group": "Amm2", "property": "plasma frequency and Fermi velocity", "method": {"name": "r²SCAN", "program": "The DFT code and BoltzTraP2 26.3.1", "known_error": "In our tests on 28 metals, its plasma frequencies missed the measured ones by 13% in the median and were mostly too high, most of all in the magnets Fe and FeSn, at 1.7 and 2.6 times the measured."}, "notes": ["BoltzTraP2 interpolated the bands from 375 irreducible k-points. The sums over the Fermi surface are at 300 K, without spin–orbit coupling. The plasma frequency is Drude's, unscreened. All electrons are taken to have one mean free path λ, which isn't calculated. Correlations that make electrons heavier are left out."], "structure": {"cell": {"a": 4.137, "b": 3.933, "c": 10.845}, "sites": [["La", "2a", 0, 0, 0], ["Y", "2b", 0.5, 0, 0.2813], ["Ni", "2b", 0.5, 0, 0.5725], ["Ir", "2a", 0, 0, 0.7234]], "relaxed_in": "r²SCAN", "starting_structure": "a calculated one from the Alexandria database"}, "values": {"plasma_frequency_eV": 4.0, "rms_fermi_velocity_1e5_m_per_s": 4.81, "resistivity_times_mean_free_path_1e-16_ohm_m2": 15.3, "lowest_plasma_frequency_eV": 3.75, "highest_plasma_frequency_eV": 4.16, "resistivity_times_mean_free_path_along_best_axis_1e-16_ohm_m2": 13.6, "resistivity_times_mean_free_path_along_worst_axis_1e-16_ohm_m2": 17.9}, "ground_state": {"method": "r²SCAN", "program": "dft", "energy_above_hull_meV_per_atom": 52, "magnetic_order": "none"}, "notes_on_the_results": {"notes": ["The plasma frequency is 4.16 eV along a, 4.09 along b and 3.75 along c, with a root mean square of 4.00. On their own k-mesh, these sums have 0.59 states per eV and atom at the Fermi level.", "The resistivity times λ is 13.6 × 10⁻¹⁶ Ω m² along b, 15.1 along a and 17.9 along c, with a harmonic mean of 15.3."]}, "run_times": {"this_property": ["r²SCAN single point with band energies, 3 runs (4 atoms, 480 k-points): from 12 s (bands at 156 k-points) to 21 s (bands at 320 k-points) on 4 vCPUs (AMD EPYC), summing to 47 s.", "BoltzTraP2, band interpolation and Boltzmann transport, 2 runs (4 atoms, 4 bands): 4 s (156 irreducible k-points) and 4 s (375 irreducible k-points) on 4 vCPUs (AMD EPYC).", "Together these used 3.7 vCPU-minutes."]}}